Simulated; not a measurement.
{"formula": "MgMnF6", "space_group": "P-31c", "property": "band gap", "method": {"name": "HSE06, without phonons or spin–orbit coupling", "program": "dft", "known_error": "In our tests on 44 magnetic insulators of 3d metals, HSE06 missed the measured gap, mostly an edge of absorption, by 0.7 eV on average, and was usually too wide."}, "notes": ["Excitations within a partly filled d shell can absorb light far below this gap.", "The remaining notes are on the crystal's structure and ground state.", "r²SCAN+U can choose the wrong magnetic order, or give one to a crystal that really has none."], "caution": "The crystal's structure or ground state is in some doubt; see the notes after the results.", "structure": {"cell": {"a": 4.82, "c": 8.969}, "sites": [["Mg", "2c", "1/3", "2/3", 0.25], ["Mn", "2b", 0, 0, 0], ["F", "12i", 0.0226, 0.3165, 0.1172]], "relaxed_in": "r²SCAN+U (U = 1.7 eV on Mn)", "starting_structure": "a calculated one from the Alexandria database"}, "values": {"band_gap_eV": 5.36, "gap_type": "indirect", "valence_top_at": "L", "conduction_bottom_at": "M", "least_direct_gap_eV": 5.39, "least_direct_gap_at": "L", "sizes_of_the_largest_moments_within_atomic_spheres_μB": {"Mn": 2.52}}, "ground_state": {"method": "r²SCAN+U", "program": "dft", "energy_above_hull_meV_per_atom": 12, "band_gap_eV": 3.73, "magnetic_order": "antiferromagnetic", "kind_of_order_is_decided_in_this_method": false}, "notes_on_the_results": {"notes": ["The remaining notes are on the crystal's structure and ground state.", "The crystal lies 12 meV per atom above another structure of this formula, one from the Materials Project in space group R-3.", "The magnetic order is undecided, since the lowest states are too close to rank with confidence.", "The gap depends on the order: in r²SCAN+U and on the same k-points, another state, with a net moment of 3.0 μB per formula unit, has a gap that is 0.30 eV narrower."]}, "run_times": {"this_property": ["HSE06 single point with band energies (16 atoms, 48 k-points, bands at 2 k-points, spin-polarised): 43 s on 16 vCPUs (AMD EPYC)."]}}